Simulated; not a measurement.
{"material": "amorphous Ti₇₉Zn₂₁ oxide", "family": "optical oxide films and glasses", "design": {"base": "Ti", "second": "Zn", "second_percent": 21, "third": null, "third_percent": 0, "fourth": null, "fourth_percent": 0}, "nominal_atomic_percent": {"O": 64.16, "Ti": 28.32, "Zn": 7.53}, "method": "The learned potential PET-MAD-S 1.6 cooled 6 melts of about 99 atoms (starting temperature 2700 to 3200 K) at 59 to 71 K/ps, with its pressure corrected to DFT's, to 45% of their starting temperature, and then to 300 K in a few ps. r²SCAN+rVV10 then relaxed each glass's atoms and volume at 0 K. Springs kept the hot anions from pairing. So fast a quench leaves more disorder than a real glass has, and the composition may really crystallise or unmix. VASP then calculated the cells in r²SCAN+rVV10 at one k-point, without spin. A cell counts as relaxed if no force is over 0.15 eV/Å. A learned potential proposes how the ions follow a strain or a field, and directions in which it slides are pinned. That can leave one cell's modulus a fifth too high. The moduli are Voigt's averages, an upper bound. Neighbours are counted within 1.32 times the cation's usual distance to its three nearest anions, and their means are over the cations. The mean bond length averages each kind of bond's median. The formation energy is from the elements' crystals and molecules, whose runs had their own cutoff and k-meshes, with no correction. The electrons' responses are plain r²SCAN's. The spectrum is of independent electrons on a finer mesh, with the empty bands raised by HSE06's shift. Tauc's line is fitted where α is 30,000 to 200,000 per cm, and no gap is given where it ends well below the cells' lowest transitions. The index is at 633 nm, from ε∞ in a finite field, with that spectrum's dispersion.", "check_against_measurements": {"summary": "Against measurements on dense films and bulk glasses of oxides and oxynitrides, this method's mean error, and its root-mean-square error in a change, were: density 1% low and 5% (45 cases); Young's modulus 18% low and 21% (29 cases); index 1% high and 3% (34 cases); dielectric constant κ 3% low and 37% (76 cases); Tauc gap 13% low and 23% (31 cases, and 1 with no value). Over amorphous materials of all sorts, they were 1% high and 2% for 50 bond lengths, and 1% high and 13% for 53 coordination numbers. No formation energy or thermal conductivity was compared.", "properties": {"density": {"bar": "met", "least_change_taken_as_resolved": "12%"}, "Young's modulus": {"bar": "missed, with an error in a change of 21% (23% among films), against a bar of 11% and 64% for predicting no change", "least_change_taken_as_resolved": "26%"}, "refractive index": {"bar": "missed, with an error in a change of 4.1% among films, against a bar of 3.5% and 19% for predicting no change", "least_change_taken_as_resolved": "7%"}, "dielectric constant κ": {"bar": "missed, with an error in a change of 37% (45% among films), against a bar of 15% and 90% for predicting no change", "least_change_taken_as_resolved": "57%"}, "Tauc gap": {"bar": "missed, with an error in a change of 23%, against a bar of 9% and 39% for predicting no change", "least_change_taken_as_resolved": "26%"}, "mean bond length": {"bar": "missed, with an error in a change of 2.7% among films, against a bar of 2% and 22% for predicting no change", "least_change_taken_as_resolved": "4%"}, "mean coordination number": {"bar": "missed, with an error in a change of 13% (15% among films), against a bar of 10% and 69% for predicting no change", "least_change_taken_as_resolved": "17%"}}}, "density_g_per_cm3": {"mean": 4.206, "standard_error": 0.033, "cells": 5}, "youngs_modulus_gpa": {"mean": 120.471, "standard_error": 4.971, "cells": 4}, "refractive_index": {"mean": 2.357, "standard_error": 0.021, "cells": 4}, "static_dielectric_constant": {"mean": 28.324, "standard_error": 1.365, "cells": 4}, "tauc_gap_ev": {"mean": 4.011, "standard_error": 0.014, "cells": 4}, "mean_coordination": {"mean": 5.39, "standard_error": 0.039, "cells": 5}, "mean_bond_length_angstrom": {"mean": 1.949, "standard_error": 0.003, "cells": 5}, "formation_energy_ev_per_atom": {"mean": -3.042, "standard_error": 0.011, "cells": 5}, "reuss_lower_bound_on_youngs_modulus_gpa": 110.586, "neighbours": {"O": {"Ti": {"number": 2.483, "median_distance_angstrom": 1.94}, "Zn": {"number": 0.527, "median_distance_angstrom": 1.993}}, "Ti": {"O": {"number": 5.621, "median_distance_angstrom": 1.94}}, "Zn": {"O": {"number": 4.514, "median_distance_angstrom": 1.993}}}, "spectrum": {"note": "Near and below the gap it includes the defect states that so fast a quench leaves.", "photon_energy_ev": [3.0, 3.5, 4.0, 4.5, 5.0, 5.5, 6.0, 6.5, 7.0], "epsilon_2": [0.0, 0.0, 0.022, 1.104, 4.095, 6.366, 6.923, 6.453, 6.04]}, "notes_on_the_results": {"remarks": ["Cell 1 gave no elastic constants. They came out unstable, which this method's noise can cause.", "Cell 6 gave no relaxation. The relaxation stalled.", "HSE06's highest filled and lowest empty levels at Γ, which may be a defect's, lie 4.15, 3.93, 3.96, 4.13 eV apart in the cells. It puts the six levels on each side of the gap 1.22 eV further apart, on average, than r²SCAN does.", "Tauc's line is fitted to the cells' mean r²SCAN spectrum of independent electrons, raised by that much, where α is 30,000 to 200,000 cm⁻¹. α first reaches 10,000 cm⁻¹ at 4.15 eV and 100,000 cm⁻¹ at 4.55 eV.", "The cells' own indices are 2.389, 2.370, 2.371, 2.296, and those cells' mean density is 4.219 g/cm³."]}, "run_times": ["melt and quench on the learned potential PET-MAD-S 1.6 (with VASP's single points, to correct its pressure), 6 runs (98 to 100 atoms): 6,895 to 12,760 s each on 4 vCPUs (AMD EPYC).", "r²SCAN+rVV10 relaxation in VASP, 6 runs (98 to 100 atoms): 2,086 to 17,630 s each on 16 vCPUs (AMD EPYC, Intel Xeon).", "r²SCAN response to a field in VASP, 4 runs (98 to 100 atoms): 967 to 3,424 s each on 16 vCPUs (AMD EPYC, Intel Xeon).", "r²SCAN+rVV10 force constants in VASP, 4 runs (98 to 100 atoms): 1,879 to 5,749 s each on 16 vCPUs (AMD EPYC, Intel Xeon).", "r²SCAN+rVV10 elastic constants in VASP, with no result: 5,291 s on 16 vCPUs (AMD EPYC).", "HSE06 levels in VASP, 4 runs (98 to 100 atoms): 270 to 951 s each on 16 vCPUs (AMD EPYC).", "r²SCAN optical spectrum in VASP, 4 runs (98 to 100 atoms): 740 to 1,263 s each on 16 vCPUs (AMD EPYC).", "r²SCAN+rVV10 elastic constants in VASP, 4 runs (98 to 100 atoms): 4,262 to 6,607 s each on 16 vCPUs (AMD EPYC)."]}